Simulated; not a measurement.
{"formula": "BaAgInGe2", "space_group": "I-4m2", "property": "electric field gradients and quadrupole couplings", "method": {"name": "r²SCAN", "program": "dft", "known_error": "In our tests on 74 crystals, 83 quadrupole couplings of various elements lay typically 10% from the measured ones, and within 25% four times in five, though small ones can be far off."}, "notes": ["The gradients are for atoms at rest. Vzz is the tensor's principal value of largest size. A coupling is the size of eQVzz/h, for the isotope's tabulated quadrupole moment Q (Stone, IAEA, INDC(NDS)-0833, 2021).", "Spin–orbit coupling is left out, which can move the gradients at and beside In. In our tests it moved some heavy elements' by next to nothing, and Bi's in Bi₂Se₃ by over half."], "caution": "Some of these results are doubtful; see the notes after them.", "values": {"sites": {"Ba": {"Vzz_1e21_V_per_m2": 3.77, "asymmetry": 0.0, "isotope": "137Ba", "quadrupole_coupling_size_MHz": 21.5, "highest_NQR_line_MHz": 10.8}, "Ag": {"Vzz_1e21_V_per_m2": -3.39, "asymmetry": 0.0}, "In": {"Vzz_1e21_V_per_m2": -8.2, "asymmetry": 0.0, "Vzz_axis": "along c", "isotope": "115In", "quadrupole_coupling_size_MHz": 153, "highest_NQR_line_MHz": 25.5}, "Ge": {"Vzz_1e21_V_per_m2": -8.37, "asymmetry": 0.51, "isotope": "73Ge", "quadrupole_coupling_size_MHz": 39.6, "highest_NQR_line_MHz": 6.47}}}, "structure": {"cell": {"a": 4.714, "c": 11.072}, "sites": [["Ba", "2a", 0, 0, 0], ["Ag", "2c", 0, 0.5, 0.25], ["In", "2d", 0, 0.5, 0.75], ["Ge", "4e", 0, 0, 0.3858]], "relaxed_in": "r²SCAN", "starting_structure": "a calculated one from the Alexandria database"}, "ground_state": {"method": "r²SCAN", "program": "dft", "energy_above_hull_meV_per_atom": 36, "magnetic_order": "none"}, "notes_on_the_results": {"notes": ["By Löwdin's projections, In's p orbital along the axis of Vzz holds 0.68 electrons, and the two across it 0.63 each on average. These counts move charge from anions to cations, so they compare only between sites with like neighbours, and to about 0.03 electron. In our tests an imbalance of under 0.2 electron followed the gradient poorly.", "At Ba, Ag and Ge, a coarser mesh of k-points may change the gradient by up to a quarter, or by 0.04 × 10²¹ V/m² where it is small."]}, "run_times": {"this_property": ["r²SCAN single point with electric field gradients, 2 runs (5 atoms): 30 s (1,600 k-points) and 50 s (3,200 k-points) on 4 vCPUs (AMD EPYC).", "r²SCAN single point (5 atoms, 864 k-points): 25 s on 4 vCPUs (AMD EPYC).", "Together these used 7.0 vCPU-minutes."]}}